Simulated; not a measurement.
{"formula": "NbSiSe", "space_group": "P4/nmm", "property": "relaxed structure and formation energy", "method": {"name": "r²SCAN+rVV10", "program": "dft", "known_error": "On layered crystals in our tests, it missed measured formation enthalpies by 0.08 eV per atom and volumes by 1.9% on average. Its competing phases and elements may have used any of our builds. Put on one zero, their energies agreed within 0.13 meV per atom in nine of ten, but about one magnetic run in fifty ended in another state."}, "notes": ["A learned potential took the relaxation's first steps, and DFT finished it. No distortion of lower symmetry was looked for, except any that an order of spins or orbitals brings, so the crystal may be unstable against one.", "The hull is built from a list of measured and predicted phases of these elements, in the same method. Most of those were relaxed by a learned potential and then loosely by DFT, which in a few left the potential's cell as it was.", "In our tests the cohesive energies of 22 transition metals missed by 0.4 eV per atom on average, and a compound carries its elements' errors in proportion.", "The states at the Fermi level are averaged over about 0.1 eV.", "The formation energy is relative to bcc Nb, diamond Si and trigonal Se.", "Our list of phases has no other structure of this formula, so none was compared."], "values": {"formation_energy_eV_per_atom": -0.765, "energy_above_hull_meV_per_atom": 29, "cohesive_energy_eV_per_atom": 5.53, "band_gap_eV": 0.0, "states_at_fermi_level_per_eV_per_atom": 0.38, "unenhanced_sommerfeld_coefficient_mJ_per_K2_per_mol_of_atoms": 0.9, "density_g_per_cm3": 6.0, "volume_Å3_per_atom": 18.46, "magnetic_order": "none", "dimensions_of_bonding": 2, "is_polar": false, "nearest_neighbours_Å": {"Si–Si": 2.42, "Nb–Si": 2.63, "Nb–Se": 2.71}, "neighbours": {"Nb": "4 Si at 2.63 Å, 4 Se at 2.71 Å and 4 Nb at 3.43 Å", "Si": "4 Si at 2.42 Å and 4 Nb at 2.63 Å", "Se": "4 Nb at 2.71 Å"}, "lowest_mixture_of_other_formulas": [{"formula": "NbSi2", "space_group": "P6_422", "share_of_atoms": 0.438, "formation_energy_eV_per_atom": -0.562, "structure_is_from": "the Materials Project"}, {"formula": "Nb2SiSe4", "space_group": "P2_1/c", "share_of_atoms": 0.292, "formation_energy_eV_per_atom": -0.899, "structure_is_by_analogy": true}, {"formula": "Nb5Se8", "space_group": "P6_3/mmc", "share_of_atoms": 0.271, "formation_energy_eV_per_atom": -1.054, "structure_is_by_analogy": true}], "energy_above_that_mixture_meV_per_atom": 29}, "structure": {"origin_choice": 2, "cell": {"a": 3.428, "c": 9.422}, "sites": [["Nb", "2c", 0.25, 0.25, 0.2117], ["Si", "2a", 0.75, 0.25, 0], ["Se", "2c", 0.25, 0.25, 0.659]], "relaxed_in": "r²SCAN+rVV10", "before_relaxation": {"source": "a calculated one from the Alexandria database", "space_group": "P4/nmm", "origin_choice": 2, "cell": {"a": 3.44, "c": 9.905}, "sites": [["Nb", "2c", 0.25, 0.25, 0.2031], ["Si", "2a", 0.75, 0.25, 0], ["Se", "2c", 0.25, 0.25, 0.6711]]}}, "notes_on_the_results": {"notes": ["Through its 4 Se, Nb shares edges with 4 Nb, and corners with 4 Nb (Nb–Se–Nb 127°). That count leaves out Si.", "The strongest bonds, judged by their lengths, form layers, and the shortest contact between those is Se–Se at 3.85 Å.", "No lower state came from starting with parallel or opposed spins."]}, "run_times": {"relaxation_and_ground_state": ["The learned potential PET-MAD, first guess at the structure, which DFT may not use (6 atoms): 12 s on 4 vCPUs (AMD EPYC).", "r²SCAN+rVV10 single point, 9 runs: from 6 s (6 atoms, 300 k-points, light settings) to 14 s (12 atoms, 144 k-points, spin-polarised, light settings) on 4 vCPUs (AMD EPYC), summing to 84 s.", "r²SCAN+rVV10 single point, 2 runs (12 atoms, spin-polarised, light settings): 7 s (150 k-points) and 8 s (144 k-points) on 16 vCPUs (AMD EPYC).", "r²SCAN+rVV10 relaxation (6 atoms, 324 k-points, 7 steps): 14 s on 4 vCPUs (AMD EPYC).", "r²SCAN+rVV10 relaxation (6 atoms, 800 k-points, 5 steps): 8 s on 16 vCPUs (AMD EPYC).", "r²SCAN+rVV10 single point with band energies (6 atoms, 384 k-points, bands at 205 k-points): 7 s on 16 vCPUs (AMD EPYC).", "Together these used 15 vCPU-minutes."]}}